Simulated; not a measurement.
{"formula": "Ba6Te3SeI2", "space_group": "C2/m", "property": "Bader charges", "method": {"name": "r²SCAN+rVV10, with Bader's analysis of the density", "program": "our DFT code", "known_error": "In our tests on over 100 crystals, our DFT code's and VASP's mean charges of an element differed by 0.01 e in the median, and by about 0.3 e at most, in perchlorates, where our DFT code's match a calculation with all the electrons."}, "notes": ["A Bader charge is not an oxidation state: in a salt it's usually smaller, and in an alloy it also counts how the atoms share the space.", "Our own script averages the atoms' charges, and gives any maximum of the density on a bond between two like atoms of a non-metal or metalloid to those atoms.", "Electrons between the atoms, as in an electride, count as an atom's unless the density has a maximum there.", "The values leave out spin–orbit coupling."], "values": {"mean_charges_e": {"Ba": 1.32, "Te": -1.5, "Se": -1.55, "I": -0.93}, "mean_basin_volumes_Å3": {"Ba": 30.3, "Te": 54.3, "Se": 46.3, "I": 51.7}}, "structure": {"cell": {"a": 8.52, "b": 14.724, "c": 8.375, "beta": 109.72}, "sites": [["Ba", "4i", 0.2715, 0, 0.7568], ["Ba", "8j", 0.2413, 0.3425, 0.7522], ["Te", "2a", 0, 0, 0], ["Te", "4g", 0, 0.3265, 0], ["Se", "2d", 0, 0.5, 0.5], ["I", "4h", 0, 0.1653, 0.5]], "relaxed_in": "r²SCAN+rVV10", "starting_structure": "a calculated one from the Alexandria database"}, "ground_state": {"method": "r²SCAN+rVV10", "program": "our DFT code", "energy_above_hull_meV_per_atom": 11, "magnetic_order": "none"}, "run_times": {"this_property": ["Our DFT code, r²SCAN+rVV10 single point with Bader charges (12 atoms, 192 k-points): 37 s on 16 vCPUs (Intel Xeon)."]}}